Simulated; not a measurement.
{"formula": "Sc2AuZn2", "space_group": "Cm", "property": "relaxed structure and formation energy", "method": {"name": "r²SCAN", "program": "our DFT code", "known_error": "On alloys and other crystals with few anions or none in our tests, it missed measured formation enthalpies by 0.05 eV per atom and volumes by 1.5% on average. Its competing phases and elements may have used any of our builds. Put on one zero, their energies agreed within 0.13 meV per atom in nine of ten, but about one magnetic run in fifty ended in another state."}, "notes": ["The values with spin–orbit coupling rest on a further run, with no atom moved. All the others leave it out. In our tests on six compounds, our DFT code and VASP differed by 0.01 eV per atom on average in the coupling's effect on the formation energy.", "The hull is built from a list of measured and predicted phases of these elements, in the same method. Most of those were relaxed by a learned potential and then loosely by DFT, which in a few left the potential's cell as it was.", "In our tests the cohesive energies of 22 transition metals missed by 0.4 eV per atom on average, and a compound carries its elements' errors in proportion.", "The states at the Fermi level are averaged over about 0.1 eV.", "A label such as Sc1 counts that element's sites, in the structure's order.", "The formation energy is relative to hcp Sc (ferromagnetic in r²SCAN, unlike the real metal; the moments lower that metal by about 40 meV per Sc atom), fcc Au and hcp Zn.", "Our list of phases has no other structure of this formula, so none was compared."], "structure": {"cell": {"a": 15.845, "b": 4.335, "c": 5.402, "beta": 97.75}, "sites": [["Sc", "2a", 0, 0, 0], ["Sc", "2a", 0.2028, 0, 0.8973], ["Sc", "2a", 0.4367, 0, 0.4258], ["Sc", "2a", 0.6482, 0, 0.3509], ["Au", "2a", 0.2583, 0, 0.417], ["Au", "2a", 0.584, 0, 0.8232], ["Zn", "2a", 0.0533, 0, 0.5161], ["Zn", "2a", 0.3828, 0, 0.909], ["Zn", "2a", 0.8292, 0, 0.1627], ["Zn", "2a", 0.8345, 0, 0.6611]], "relaxed_in": "r²SCAN", "before_relaxation": {"source": "a calculated one from the Alexandria database", "space_group": "Cm", "cell": {"a": 15.521, "b": 4.429, "c": 5.526, "beta": 99}, "sites": [["Sc", "2a", 0, 0, 0], ["Sc", "2a", 0.2017, 0, 0.8821], ["Sc", "2a", 0.4298, 0, 0.4112], ["Sc", "2a", 0.6411, 0, 0.337], ["Au", "2a", 0.2492, 0, 0.4006], ["Au", "2a", 0.5804, 0, 0.8116], ["Zn", "2a", 0.0453, 0, 0.5104], ["Zn", "2a", 0.3856, 0, 0.8962], ["Zn", "2a", 0.8241, 0, 0.1488], ["Zn", "2a", 0.8328, 0, 0.6467]]}}, "values": {"formation_energy_eV_per_atom": -0.538, "energy_above_hull_meV_per_atom": 51, "cohesive_energy_eV_per_atom": 3.42, "band_gap_eV": 0.0, "states_at_fermi_level_per_eV_per_atom": 0.61, "unenhanced_sommerfeld_coefficient_mJ_per_K2_per_mol_of_atoms": 1.43, "density_g_per_cm3": 7.55, "volume_Å3_per_atom": 18.38, "magnetic_order": "none", "formation_energy_with_spin_orbit_eV_per_atom": -0.558, "band_gap_with_spin_orbit_eV": 0.0, "states_at_fermi_level_with_spin_orbit_per_eV_per_atom": 0.6, "dimensions_of_bonding": 3, "is_polar": true, "nearest_neighbours_Å": {"Zn–Zn": 2.61, "Au–Zn": 2.73, "Sc–Au": 2.77, "Sc–Zn": 2.8}, "neighbours": {"Sc1": "2 Au at 2.78 Å, 6 Zn at 2.80 to 2.99 Å and 5 Sc (1 at 3.33, 2 at 3.41 and 2 at 3.55 Å)", "Sc2": "4 Au (1 at 2.83, 1 at 2.85 and 2 at 2.86 Å), 6 Zn at 2.84 to 3.38 Å and 5 Sc (1 at 3.33, 2 at 3.47 and 2 at 3.67 Å)", "Sc3": "8 Zn at 2.81 to 3.08 Å, 2 Au at 2.82 and 2.95 Å and 3 Sc (2 at 3.41 and 1 at 3.43 Å)", "Sc4": "4 Au (2 at 2.77, 1 at 2.87 and 1 at 2.89 Å), 4 Zn (2 at 2.85, 1 at 3.17 and 1 at 3.19 Å) and 7 Sc at 3.43 to 3.67 Å", "Au1": "6 Zn at 2.73 to 3.36 Å and 5 Sc at 2.77 to 2.85 Å", "Au2": "3 Zn (2 at 2.73 and 1 at 3.28 Å) and 7 Sc at 2.78 to 2.95 Å", "Zn1": "3 Au (2 at 2.73 and 1 at 3.36 Å) and 7 Sc (1 at 2.80, 5 at 2.85 and 1 at 2.92 Å)", "Zn2": "4 Zn (2 at 2.61 and 2 at 2.76 Å), 5 Sc (1 at 2.81, 1 at 2.84 and 3 at 2.85 Å) and 2 Au at 3.09 and 3.28 Å", "Zn3": "4 Zn (1 at 2.68, 1 at 2.72 and 2 at 2.76 Å), 2 Au at 2.87 Å and 6 Sc at 2.96 to 3.17 Å", "Zn4": "4 Zn (2 at 2.61, 1 at 2.68 and 1 at 2.72 Å), 2 Au at 2.73 Å and 6 Sc at 2.99 to 3.38 Å"}, "lowest_mixture_of_other_formulas": [{"formula": "ScZn2", "space_group": "P6/mmm", "share_of_atoms": 0.6, "formation_energy_eV_per_atom": -0.407, "structure_is_by_analogy": true}, {"formula": "ScAu", "space_group": "Cmcm", "share_of_atoms": 0.4, "formation_energy_eV_per_atom": -0.86, "structure_is_by_analogy": true}], "energy_above_that_mixture_meV_per_atom": 51}, "notes_on_the_results": {"notes": ["DFT reaches this structure both by itself and after a learned potential has taken the relaxation's first steps. No distortion of lower symmetry was looked for, except any that an order of spins or orbitals brings, so the crystal may be unstable against one.", "The ScAu in the mixture lies 5 meV per atom below a measured form, which is in space group Pm-3m (COD 1510291).", "No lower state came from starting with parallel or opposed spins."]}, "run_times": {"relaxation_and_ground_state": ["The learned potential PET-MAD, first guess at the structure, which DFT may not use (10 atoms): 8 s on 4 vCPUs (Intel Xeon).", "Our DFT code, r²SCAN single point, 4 runs (10 atoms): from 22 s (196 k-points, light settings) to 49 s (64 k-points, spin-polarised) on 4 vCPUs (Intel Xeon), summing to 2.2 min.", "Our DFT code, r²SCAN single point, 9 runs: from 13 s (10 atoms, 196 k-points, spin-polarised, light settings) to 75 s (20 atoms, 98 k-points, spin-polarised, light settings) on 16 vCPUs, summing to 4.3 min.", "Our DFT code, r²SCAN relaxation, 2 runs (10 atoms): 12 s (100 k-points, 5 steps) and 27 s (240 k-points, 6 steps) on 16 vCPUs (Intel Xeon).", "Our DFT code, r²SCAN single point with band energies (10 atoms, 240 k-points, bands at 333 k-points): 33 s on 16 vCPUs (Intel Xeon).", "Our DFT code, r²SCAN single point with density of states (10 atoms, 120 k-points, 960-point k-mesh for the density of states): 22 s on 16 vCPUs (Intel Xeon).", "Our DFT code, r²SCAN+SOC single point with density of states (10 atoms, 120 k-points, 960-point k-mesh for the density of states): 50 s on 16 vCPUs (Intel Xeon).", "Together these used 2.0 vCPU-hours."]}}